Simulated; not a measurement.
{"formula": "LaPt4In", "space_group": "F-43m", "property": "Bader charges", "method": {"name": "r²SCAN, with Bader's analysis of the density", "program": "our DFT code", "known_error": "In our tests on over 100 crystals, our DFT code's and VASP's mean charges of an element differed by 0.01 e in the median, and by about 0.3 e at most, in perchlorates, where our DFT code's match a calculation with all the electrons."}, "notes": ["A Bader charge is not an oxidation state: in a salt it's usually smaller, and in an alloy it also counts how the atoms share the space.", "Our own script averages the atoms' charges, and gives any maximum of the density on a bond between two like atoms of a non-metal or metalloid to those atoms.", "Electrons between the atoms, as in an electride, count as an atom's unless the density has a maximum there.", "The values leave out spin–orbit coupling."], "values": {"mean_charges_e": {"La": 1.63, "Pt": -0.58, "In": 0.67}, "mean_basin_volumes_Å3": {"La": 18.9, "Pt": 19.2, "In": 18.3}}, "structure": {"cell": {"a": 7.698}, "sites": [["La", "4a", 0, 0, 0], ["Pt", "16e", 0.6242, 0.6242, 0.6242], ["In", "4c", 0.25, 0.25, 0.25]], "relaxed_in": "r²SCAN", "starting_structure": "a calculated one from the Materials Project"}, "ground_state": {"method": "r²SCAN", "program": "our DFT code", "energy_above_hull_meV_per_atom": 0, "magnetic_order": "none"}, "run_times": {"this_property": ["Our DFT code, r²SCAN single point with Bader charges (6 atoms, 9×9×9 k-mesh): 13 s on 4 vCPUs (Intel Xeon)."]}}